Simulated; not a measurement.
{"fragment": "H", "formula": "H", "covered_by": "acac*, 3 in the cell, or 1.9 a nm²", "abbreviations": {"acac": "acetylacetonate, C5H7O2"}, "face": "Rh(111)", "about": "Part of a network of reactions for the thermal atomic layer deposition of Rh on itself. The slab was cut from the crystal at rev-vdW-DF2's lattice (a = 3.811 Å), and is 6.6 Å thick, with its lowest 50% of atoms held. In rev-vdW-DF2's tests of this slab with Cl, CO and an adatom, a finer k-mesh than the energies' moved an energy of adsorption by up to 0.01 eV (0.6%), a wider cell (where the site was the same) by 0.04 eV (2.1%), and more held layers by 0.06 eV (3.0%), where the percentages are of those energies' mean size. The clean slab has no moment in rev-vdW-DF2, but r²SCAN+rVV10 has a magnetic state that is 3 meV an atom lower, which isn't used.", "method": "Plane-wave PAW DFT in our DFT code. rev-vdW-DF2 made the structures and vibrations, from starts that learned potentials proposed, and r²SCAN+rVV10, optB88-vdW and RPBE are single points on those structures. optB88-vdW is close kin to rev-vdW-DF2, so their agreement shows little. RPBE has no dispersion, so it binds large fragments too weakly, to the slab and to each other. A star marks what is adsorbed. Energies are electronic, with no zero-point energy unless they say so. PET-MAD ran with D3 dispersion. The slab is Rh100, with its lowest 50 atoms held, in a cell of 1.57 nm² by 25 Å, with a dipole correction. Its k-mesh is 2×2 shifted for structures and 3×3 for energies, which are extrapolated from a Gaussian smearing of 0.2 eV. Each energy had a search for lower electronic states. rev-vdW-DF2's also tested for a magnet, and the other methods have spin only where it found one. In a bond or a structure the slab's atoms are marked (s) and the layer's (l), and z is from the slab's highest atom under the layer alone. Atoms count as bonded within 1.22 times the sum of their covalent radii plus 0.1 Å, and hollows of different stacking aren't told apart. Wavenumbers are with the slab held still, so by the reduced mass the stretch of a bond to one of its atoms is too low, by up to about half where that atom is much the lighter. The layer is held still too, so the stretch of a heavy atom's bond to one of its light atoms can be several times too low. The layer's copies are spectators, and whatever the equation names is added to them. Every structure has that same count, which stay whole on the slab but are arranged anew, and its energy is taken against the layer alone, as its own search arranged it, which needn't be the lowest way. What is added can squeeze the spectators into the rest of a small cell, which can cost more than on a wide face at this coverage. Only a metal atom that is added, bare or in a complex, may bond to spectators, and not if one of its ligands is their like. Any other bond to one counts as another species, and so as another step. Whether such a layer would form, or last at a process's temperature, isn't tested here.", "the_layer_alone_in_rev-vdW-DF2": {"copies_by_their_bonds": {"C to 1 Rh (×3); O to 1 Rh; O to 2 Rh": 3}}, "known_errors": ["Against 9 binding energies of H, O and small molecules on Ru, Rh and Ir, derived from measurements, the mean absolute error was 0.33 eV (29% of the mean size) in rev-vdW-DF2, 0.49 (43%) in r²SCAN+rVV10, 0.33 (29%) in optB88-vdW and 0.29 (25%) in RPBE. In rev-vdW-DF2, all of them were too strong. RPBE's error is mostly that of NH₃ and two alkanes, which it binds too weakly or not at all. In rev-vdW-DF2, 7 differences between them of over 0.2 eV (0.61 on average) were 25% off, and 100% had the right sign. So rev-vdW-DF2 missed our pass mark (0.2 eV and 25%, with differences under 50% off and 85% right in sign). Trends between faces are barely tested. No measured case had a halogen, a precursor or a large ligand, or was on Mo or a compound.", "That check is of clean faces. Among spectators only two values were checked, water's binding among O on Ru and CO's barrier to burning among O on Rh (with 0.44 of a layer, against the measured 0.5), and the mean absolute error was 0.18 eV (20% of the mean size) in rev-vdW-DF2, 0.33 (37%) in r²SCAN+rVV10, 0.18 (21%) in optB88-vdW and 0.27 (30%) in RPBE. These are too few for a pass.", "A lower arrangement may exist. A fragment that is no step's reactant has seldom had such a start.", "Of 161 random states and tops on covered faces, a search twice as long from another seed found one lower by over 0.1 eV for 29 (18%), by 1.12 eV at most, and only a higher one for 25. It found one for 1 of the 2 that had none.", "In 14 random cases with no spin in the narrower cells, VASP's r²SCAN+rVV10 gave the saddles' heights over their two ends within 0.008 eV of this program's on average (1.0% of their mean size), and 0.04 eV at worst."], "search": "The learned potential PET-MAD relaxed 56 starts, and then 32 changes to the lowest. Another learned potential relaxed the lowest again. DFT relaxed 4 of the proposed structures.", "reaction": "0.5 H2(g) → H*", "its_energy_eV": {"covered": {"rev-vdW-DF2": -0.42, "r²SCAN+rVV10": -0.52, "optB88-vdW": -0.36, "RPBE": -0.3, "range": "0.22 eV, 55% of their mean size (0.16 eV without RPBE)", "signs": "agree"}, "clean": {"rev-vdW-DF2": -0.52, "r²SCAN+rVV10": -0.64, "optB88-vdW": -0.46, "RPBE": -0.37}}, "rise_from_the_clean_face_eV": {"rev-vdW-DF2": 0.1, "r²SCAN+rVV10": 0.12, "optB88-vdW": 0.1, "RPBE": 0.08, "range": "0.04 eV, of values near zero (0.02 eV without RPBE)", "signs": "agree"}, "in_rev-vdW-DF2": {"bonded": "H to 3 Rh", "bonded_on_the_clean_face": "H to 3 Rh", "bonds_to_the_slab_Å": {"H1–Rh(s)": [1.83, 1.85, 1.88]}, "bader_charge_e": -0.18, "work_function_eV": {"the_layer_alone": 4.37, "with_it": 4.39}, "wavenumbers_cm-1": "709 766 1116", "to_the_nearest_spectators_Å": ["H1–H(l) 2.51", "H1–H(l) 3.06", "H1–O(l) 3.82"], "structure_Å": "H1 0.00 0.00 0.82; Rh(s) -0.01 -1.59 -0.18; Rh(s) -1.36 0.77 -0.18; Rh(s) 1.36 0.75 -0.16; H(l) -0.27 -1.70 2.65; H(l) 1.06 1.95 2.93; O(l) -3.71 -0.47 1.58"}, "notes": ["Some of the clean face's values are from a cell of another width."], "run_times": ["a search for a fragment's layers with the learned potential PET-MAD (226 atoms): 5,466 s on 16 vCPUs (AMD EPYC).", "anneals by molecular dynamics, and relaxations with a learned potential, and not DFT (142 atoms): 129 s on one shared H100.", "relaxations with a learned potential, and not DFT, 2 runs (142 to 143 atoms): 2 s each on one shared H100.", "rev-vdW-DF2 relaxation of a slab in our DFT code, 8 runs (142 to 143 atoms): 173 to 770 s each on 16 vCPUs (AMD EPYC, Intel Xeon).", "a run of our DFT code that needed more memory (142 atoms): 953 s on 16 vCPUs (AMD EPYC).", "rev-vdW-DF2 single point on a slab in our DFT code, with a search for lower electronic states (142 atoms): 484 s on 32 vCPUs (AMD EPYC).", "a search for a fragment's poses with the learned potential PET-MAD (101 atoms): 57 s on 16 vCPUs (AMD EPYC).", "a search for a fragment's poses among spectators with the learned potential PET-MAD (143 atoms): 321 s on 16 vCPUs (AMD EPYC).", "rev-vdW-DF2 single point on a slab in our DFT code, with a search for lower electronic states, 3 runs (142 to 143 atoms): 87 to 1,190 s each on 16 vCPUs (AMD EPYC).", "r²SCAN+rVV10 single point on a slab in our DFT code, with a search for lower electronic states, 2 runs (142 to 143 atoms): 516 to 827 s each on 16 vCPUs (AMD EPYC, Intel Xeon).", "optB88-vdW single point on a slab in our DFT code, with a search for lower electronic states, 2 runs (142 to 143 atoms): 153 to 169 s each on 16 vCPUs (AMD EPYC).", "RPBE single point on a slab in our DFT code, with a search for lower electronic states, 2 runs (142 to 143 atoms): 114 to 143 s each on 16 vCPUs (AMD EPYC).", "rev-vdW-DF2 force constants of an adsorbate by finite differences in our DFT code (143 atoms): 267 s on 16 vCPUs (AMD EPYC)."]}